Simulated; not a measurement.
{"formula": "TlAg2OsCl8", "space_group": "P-1", "property": "magnetic ground state among collinear orders", "method": {"name": "r²SCAN+rVV10", "program": "dft", "known_error": "On insulators without a U in our tests, it told rightly whether a magnet has a net moment or is an antiferromagnet in 124 of 135, missed measured ordered moments by 0.4 μB on average, and gave an order to 9 of 22 that really have none. Its competing phases and elements may have used any of our builds. Put on one zero, their energies agreed within 0.13 meV per atom in nine of ten, but about one magnetic run in fifty ended in another state."}, "notes": ["The moments are spins alone, and a site's is that within a sphere whose radius is about 0.4 of its atom's shortest bond. That holds only a third to three quarters of a 4d or 5d ion's spin.", "A label such as Cl1 counts that element's sites, in the structure's order.", "The values with spin–orbit coupling rest on a further run, with no atom moved and the spins started along c. All the others leave it out.", "Without a U, the gap in r²SCAN+rVV10 of a compound with moments on an open d shell can be several times too narrow.", "The magnetic orders were compared without spin–orbit coupling, which is strong on Os, and can change which is lowest."], "caution": "Some of these results are doubtful; see the notes after them.", "values": {"magnetic_order": "antiferromagnetic", "kind_of_order_is_decided_in_this_method": true, "net_moment_μB_per_formula_unit": 0.0, "site_moments_μB": {"Os": [1.36, -1.36], "Cl1": [0.06, -0.06], "Cl2": [0.1, -0.1], "Cl3": [0.06, -0.06], "Cl4": [0.04, -0.04]}, "with_spin_orbit": {"sizes_of_spin_moments_μB": {"Os": 1.28}}, "without_it_on_the_same_k_points": {"sizes_of_spin_moments_μB": {"Os": 1.36}}, "list_of_orders": [{"order": "the ground state's order (spins opposed in all of the Os–Os pairs at 6.22 Å, all at 6.34 Å and none at 7.75 Å)", "energy_meV_per_magnetic_atom": -27}, {"order": "spins opposed in all of the Os–Os pairs at 6.22 Å, all at 6.34 Å and all at 7.75 Å", "energy_meV_per_magnetic_atom": -18.3}, {"order": "spins opposed in none of the Os–Os pairs at 6.22 Å, all at 6.34 Å and all at 7.75 Å", "energy_meV_per_magnetic_atom": -14.3}, {"order": "spins opposed in none of the Os–Os pairs at 6.22 Å, all at 6.34 Å and none at 7.75 Å", "energy_meV_per_magnetic_atom": -12.4}, {"order": "parallel spins", "energy_meV_per_magnetic_atom": 0}]}, "structure": {"cell": {"a": 6.338, "b": 6.204, "c": 8.432, "alpha": 118.2, "beta": 90.23, "gamma": 95.45}, "sites": [["Tl", "1a", 0, 0, 0], ["Ag", "2i", 0.4764, 0.7482, 0.2188], ["Os", "1b", 0, 0, 0.5], ["Cl", "2i", -0.0085, 0.6717, 0.2107], ["Cl", "2i", 0.1688, 0.7793, 0.6082], ["Cl", "2i", 0.3246, 0.1596, 0.4524], ["Cl", "2i", 0.4708, 0.2906, 0.0929]], "relaxed_in": "r²SCAN+rVV10", "starting_structure": "a calculated one from the Alexandria database"}, "ground_state": {"method": "r²SCAN+rVV10", "program": "dft", "energy_above_hull_meV_per_atom": 49}, "notes_on_the_results": {"notes": ["By their coarse meshes of k-points, the list's energies can be several meV off.", "The crystal's relaxation moved far from the starting structure.", "Spins are opposed in all of the Os–Os pairs at 6.20 Å and in all at 6.34 Å. The spins form alternating (1 −1 1) layers, 4.5 Å apart. With its spins parallel, the net moment is 3.00 μB per formula unit, which counts the spin outside the spheres too.", "This is the lowest state found from 18 collinear starts. The list's distances and energies, per Os, are from rougher runs with fewer k-points, on the structure relaxed from parallel spins. With the two compared states relaxed and with the full k-points, this state lies 29 meV per Os below parallel spins. The list leaves out further states, from −11.1 up."]}}